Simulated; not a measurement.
{"property": "adsorption energy", "adsorbate": "O", "adsorbate_name": "oxygen atom", "adsorbate_formula": "O", "surface": "bare anatase TiO₂(001)", "series": ["Adsorption of single atoms on bare anatase TiO₂(001), changing the element", "Adsorption of OHx on bare anatase TiO₂(001), changing the number of H", "Adsorption of O on bare TiO₂ and SrTiO₃, changing the form and face", "Adsorption of O on anatase TiO₂(001), changing how the surface is ended"], "definition": "The energy of the slab with one adsorbate, less those of the relaxed clean slab and the free adsorbate, so that a negative one means binding. It has no zero-point, thermal or spin–orbit term.", "method": "Plane-wave PAW DFT in our DFT code, with a dipole correction and Gaussian smearing of 0.01 eV, extrapolated to none. r²SCAN+rVV10 relaxed the slabs at a cutoff of 570 eV with a shifted 2×2 mesh. rev-vdW-DF2, RPBE-D3, HSE06-D3 and ωB97M-V are self-consistent single points on those structures, at 510 eV (570 for ωB97M-V). D3 is the dftd3 library's, with zero damping for RPBE and Becke–Johnson damping for HSE06. VASP 6.6.1 repeated the main single points at 600 eV, from two starts of the spins and with a free moment. The free adsorbate is in a box, at Γ. Our DFT code's cutoffs are the middle of a smooth edge, and its single points have its search for lower electronic states. The slab's runs have no spin, and that with the adsorbate was tested for a magnetic state.", "slab": "The slab was cut from the bulk crystal, with 4 trilayers, of which the lowest 2 are held. Its back is bare and relaxed. Its cell has 72 O and 36 Ti, and one adsorbate on one side, which is 0.78 per nm².", "search": "The learned potential PET-MAD with D3 proposed poses from 64 starts and 8 further moves. DFT took a few steps in 6 trials, starting with 0 or 2 unpaired electrons, and went on to relax 4. The search didn't look for reactions with the surface or for sites beneath it, which may lie lower. Starts were put in contact, so a barrier may lie between the gas and a structure here.", "known_errors": "Against 25 measured energies of small molecules on bare MgO, TiO₂ and ZnO, r²SCAN+rVV10 passed our check. It missed them by 0.12 eV on average (20% of their mean), always binding too strongly, and changes between like cases by 0.08 eV (23%). The other methods' errors in the energies were 9% in rev-vdW-DF2, 17% in RPBE-D3, 24% in HSE06-D3 and 19% in ωB97M-V. None of those adsorbates was a radical or a reactive fragment, so this case counts as unchecked. In 76 adsorptions of molecules on silicon and, less often, its oxide and nitride, mostly weak ones, the mean differences from our values corrected to CCSD(T) were 8% (0.05 eV) for r²SCAN+rVV10, 10% for rev-vdW-DF2, 12% for ωB97M-V, 15% for RPBE-D3 and 17% for HSE06-D3. In 70 random cases, two searches that were at least as thorough as this one differed by over 0.05 eV in five (by up to 1.2 eV, or about 50%), and in a sixth only one of them found a minimum with the molecule whole. So a lower structure is missed in a few per cent or more. In 25 cases, 1.3 to 2 times the area moved the energy by 0.02 eV on average (1%), and 0.19 at most. In 27 cases on nine crystalline faces, a slab half as thick again moved it by 0.01 eV on average (1%) and 0.08 at most, but on rutile TiO₂(110) the thickness moved it by up to 0.3 eV (12%).", "notes": ["This slab is the plain cut, which leaves out any reconstruction of the real clean face. An adsorbate can open its strained Ti–O–Ti bridges.", "The energies here count from a higher, metastable form."], "adsorption_energy_eV": {"r²SCAN+rVV10": -2.98, "rev-vdW-DF2": -3.28, "RPBE-D3": -2.81, "HSE06-D3": -2.8, "ωB97M-V": -2.63, "r²SCAN+rVV10 in VASP": -2.95}, "the_same_from_half_of_O2_eV": {"r²SCAN+rVV10": -0.15, "rev-vdW-DF2": -0.2, "RPBE-D3": 0.08, "HSE06-D3": -0.09, "ωB97M-V": 0.04, "r²SCAN+rVV10 in VASP": -0.14}, "in_r²SCAN+rVV10": {"geometry": {"about": "A bond here is a distance within 0.4 Å of the sum of two covalent radii, or 0.3 Å with H.", "binding": "It is bonded to 1 O and 1 Ti of the surface. Within the slab 1 Ti–O bond opened.", "bonds_to_the_surface": {"adsorbate O to surface Ti (which had bonds to 5 O)": {"ang": [1.82], "bond_index_ICOBI": [0.98]}, "adsorbate O to surface O (which had bonds to 2 Ti)": {"ang": [1.38], "bond_index_ICOBI": [1.0]}}, "height_of_its_lowest_O_over_the_outermost_O_ang": 0.15, "largest_move_in_the_slab_but_for_H_ang": {"O": 1.28}, "shortest_distance_to_its_periodic_images_ang": 11.33}, "parts_of_the_energy_eV": {"straining_the_slab": 2.24, "joining_the_two_in_those_shapes": -5.22}, "rVV10's_term_within_the_whole_eV": -0.07, "bader_charges_e": {"net_on_the_adsorbate's_atoms": -0.61, "at_its_closest_bonds_before_and_after": {"surface Ti (which had bonds to 5 O)": [2.29, 2.29], "surface O (which had bonds to 2 Ti)": [-1.1, -0.47]}}, "shift_of_the_vacuum_level_on_adsorption_eV": 0.21, "moments_muB": {"free_adsorbate": 2.0, "clean_slab": 0.0, "slab_with_the_adsorbate": 0.0, "of_which_on_the_adsorbate_by_hirshfeld": 0.0}, "vibrations": {"about": "Harmonic and unscaled. The slab is fixed but for atoms bonded to the adsorbate (unless 6.5 or more times as heavy as their partner), so some modes are partly the slab's. The zero-point change is with all of it fixed. The adsorbed list has only modes with over 12% of their kinetic energy on the adsorbate. Modes against the surface are rough, and those under 100 cm⁻¹ aren't listed.", "adsorbed_per_cm": [1077], "change_of_zero_point_energy_on_adsorption_eV": 0.08}, "other_relaxed_structures": [{"binding": "It is bonded to 1 O and 1 Ti of the surface.", "closest_bonds": ["adsorbate O to surface Ti (which had bonds to 5 O), 1.92 Å", "adsorbate O to surface O (which had bonds to 2 Ti), 1.38 Å"], "energy_from_the_same_zero_eV": -2.98}], "structure": {"about": "In Å, from the slab's nearest atom, with z along the outward normal.", "cell_ang": [[11.325, 0.0, 0.0], [0.0, 11.325, 0.0], [0.0, 0.0, 25.0]], "adsorbate": ["O 0.00 1.24 -0.62"], "nearest_atoms_of_the_slab": ["O 0.00 0.00 0.00", "Ti 0.00 2.89 -1.37", "Ti 0.00 -1.38 -1.33", "O 1.90 2.86 -1.79", "O -1.90 2.86 -1.79", "O 0.00 2.66 -3.31", "O 1.86 -1.04 -1.77", "O -1.86 -1.04 -1.77", "O 0.00 4.68 -0.81", "O 0.00 -1.27 -3.32", "O 3.75 0.91 -0.90", "O -3.75 0.91 -0.90"]}}, "orbital_levels_from_the_vacuum_eV": {"about": "A thin slab's edges differ from a thick crystal's, and may be those of either face. An empty level within 1.2 eV of the vacuum is left out.", "r²SCAN+rVV10": {"clean_slab_over_the_whole_zone": {"highest_filled": -6.82, "lowest_empty": -4.43}, "free_adsorbate": {"highest_filled": -7.89, "lowest_empty": -5.43}, "clean_slab_on_the_mesh": {"highest_filled": -6.86, "lowest_empty": -4.22}, "with_the_adsorbate_on_the_mesh": {"highest_filled": -6.47, "lowest_empty": -4.44, "shares_of_those_on_the_adsorbate": [0.33, 0.0]}}, "HSE06": {"clean_slab_over_the_whole_zone": {"highest_filled": -7.5, "lowest_empty": -3.97}, "free_adsorbate": {"highest_filled": -9.06, "lowest_empty": -4.72}, "clean_slab_on_the_mesh": {"highest_filled": -7.55, "lowest_empty": -3.75}, "with_the_adsorbate_on_the_mesh": {"highest_filled": -7.15, "lowest_empty": -4.01, "shares_of_those_on_the_adsorbate": [0.34, 0.0]}}}, "runs_below": "They are those on the slab with its adsorbate, and any that ran out of memory. The references' had like inputs, and are left out with their warnings. The first steps were stopped after six on purpose, which our DFT code can call a failure.", "run_times": ["search for poses with the learned potential PET-MAD-S 1.6.0 and D3 (109 atoms): 488 s on 16 vCPUs (AMD EPYC).", "r²SCAN+rVV10 first steps from several poses in our DFT code, 2 runs (109 atoms): 575 to 1,255 s each on 8 vCPUs (AMD EPYC).", "run in our DFT code that needed more memory: 337 s on 8 vCPUs (AMD EPYC).", "r²SCAN+rVV10 relaxation in our DFT code (109 atoms): 309 s on 16 vCPUs (AMD EPYC).", "r²SCAN+rVV10 relaxation in our DFT code (109 atoms): 249 s on 8 vCPUs (AMD EPYC).", "r²SCAN+rVV10 forces at displaced structures, for vibrations, in our DFT code (109 atoms): 1,476 s on 8 vCPUs (Intel Xeon).", "r²SCAN+rVV10 single point in our DFT code, 2 runs (109 atoms): 228 to 404 s each on 16 vCPUs (AMD EPYC, Intel Xeon).", "rev-vdW-DF2 and RPBE single points in our DFT code (109 atoms): 103 s on 8 vCPUs (AMD EPYC).", "HSE06 single point in our DFT code (109 atoms): 23 s on one H200.", "ωB97M-V single point in our DFT code (109 atoms): 61 s on one H200."]}